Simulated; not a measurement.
{"formula": "SmTl", "space_group": "P4/mmm", "property": "relaxed structure and formation energy", "method": {"name": "r²SCAN", "program": "our DFT code", "known_error": "On compounds of trivalent lanthanides with 4f in the core in our tests, it missed measured volumes by 1.5% and five formation enthalpies by 0.1 eV per atom on average. Its competing phases and elements may have used one too. Put on one zero, their energies agreed within 0.13 meV per atom in nine of ten, but about one magnetic run in fifty ended in another state."}, "notes": ["A learned potential took the relaxation's first steps, and DFT finished it. No distortion of lower symmetry was looked for, except any that an order of spins or orbitals brings, so the crystal may be unstable against one.", "The values with spin–orbit coupling rest on a further run, with no atom moved and the spins started along c. All the others leave it out. In our tests on six compounds, our DFT code and VASP differed by 0.01 eV per atom on average in the coupling's effect on the formation energy. The coupling's change in the states at the Fermi level is from a coarse mesh of k-points, which in our tests left it up to 0.06 per eV per atom off.", "The hull is built from a list of measured and predicted phases of these elements, in the same method. Most of those were relaxed by a learned potential and then loosely by DFT, which in a few left the potential's cell as it was.", "The states at the Fermi level are averaged over about 0.1 eV.", "Sm is calculated as trivalent, with its 4f electrons held in the core, so their moment and levels are left out. Its PAW file is pslibrary's, regenerated with an added f projector that was set by agreement with VASP.", "Its values with spin–orbit coupling are our DFT code's without it, plus the changes that VASP finds in r²SCAN, since our DFT code can't add it with our PAW files that hold 4f electrons in the core."], "caution": "Some of these results are doubtful; see the notes after them.", "values": {"formation_energy_eV_per_atom": -0.497, "energy_above_hull_meV_per_atom": 0, "band_gap_eV": 0.0, "states_at_fermi_level_per_eV_per_atom": 0.58, "unenhanced_sommerfeld_coefficient_mJ_per_K2_per_mol_of_atoms": 1.36, "density_g_per_cm3": 10.48, "volume_Å3_per_atom": 28.11, "magnetic_order_without_4f_moments": "antiferromagnetic", "kind_of_order_is_decided_in_this_method": false, "net_moment_without_4f_moments_μB_per_formula_unit": 0.0, "formation_energy_with_spin_orbit_eV_per_atom": -0.537, "band_gap_with_spin_orbit_eV": 0.0, "states_at_fermi_level_with_spin_orbit_per_eV_per_atom": 0.56, "dimensions_of_bonding": 3, "is_polar": false, "nearest_neighbours_Å": {"Sm–Tl": 3.35}, "neighbours": {"Sm": "8 Tl at 3.35 Å and 4 Sm at 3.59 Å [cuboctahedron]", "Tl": "8 Sm at 3.35 Å and 4 Tl at 3.59 Å [cuboctahedron]"}, "lowest_mixture_of_other_formulas": [{"formula": "Sm3Tl4", "space_group": "R-3", "share_of_atoms": 0.583, "formation_energy_eV_per_atom": -0.479, "structure_is_from": "Alexandria"}, {"formula": "Sm3Tl2", "space_group": "I4/mcm", "share_of_atoms": 0.417, "formation_energy_eV_per_atom": -0.486, "structure_is_by_analogy": true}], "energy_above_that_mixture_meV_per_atom": -15}, "measured": ["Measured at an unlisted temperature: a = 3.576 Å and c = 4.322 Å (Delfino et al., Zeitschrift für anorganische und allgemeine Chemie 503, 184, 1983; COD 1539749). The relaxed volume is 1.7% larger.", "Measured: volume 27.63 Å³/atom (diffraction)."], "structure": {"cell": {"a": 3.592, "c": 4.356}, "sites": [["Sm", "1a", 0, 0, 0], ["Tl", "1d", 0.5, 0.5, 0.5]], "relaxed_in": "r²SCAN", "before_relaxation": {"source": "a measured one from the Crystallography Open Database", "space_group": "P4/mmm", "cell": {"a": 3.576, "c": 4.322}, "sites": [["Sm", "1a", 0, 0, 0], ["Tl", "1d", 0.5, 0.5, 0.5]]}}, "notes_on_the_results": {"notes": ["Its only moments lie outside the 4f shells of Sm. The real crystal's order would be set by the 4f moments, which are left out.", "The formation energy is relative to rhombohedral Sm (with weak antiferromagnetic 5d moments in r²SCAN; another order or stacking of that metal may lie slightly lower) and hcp Tl.", "Another structure of this formula, one built by analogy with a form of SmGa, in space group Cmcm, lies 1 meV per atom below the crystal, which counts as a tie, and its volume is about 6% larger.", "The relaxed crystal is itself among the listed phases, one from the Materials Project, and the Materials Project or the COD lists a sample in its space group.", "Formation energies here have false steps from one lanthanide to the next. The energy above the hull mostly cancels these steps. These calculations overstate the lanthanides' contraction. In our r²SCAN tests against measured cells, insulators' volumes were typically 2% too large with Pr or Nd and 1 to 2% too small with Dy to Tm, against 0.5% too large with Y, La or Lu.", "The magnetic order is undecided, since the lowest states are too close to rank with confidence. DFT often gives a metal weak moments, outside its 4f shells, that the real one lacks, so this one's may not be real."]}, "run_times": {"relaxation_and_ground_state": ["Our DFT code, r²SCAN single point, 11 runs: from 6 s (2 atoms, 150 k-points, spin-polarised) to 14 s (4 atoms, 500 k-points, spin-polarised, light settings) on 4 vCPUs (AMD EPYC), summing to 1.9 min.", "Our DFT code, r²SCAN relaxation (2 atoms, 1,568 k-points, spin-polarised, 4 steps): 18 s on 4 vCPUs (AMD EPYC).", "Our DFT code, r²SCAN relaxation, 3 runs (spin-polarised): from 15 s (4 atoms, 1,936 k-points, 6 steps) to 16 s (2 atoms, 3,872 k-points, 5 steps) on 16 vCPUs (AMD EPYC), summing to 47 s.", "Our DFT code, r²SCAN single point with band energies (4 atoms, 1,936 k-points, bands at 198 k-points, spin-polarised): 13 s on 16 vCPUs (AMD EPYC)."]}}